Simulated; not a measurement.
{"formula": "PbTe", "space_group": "Fm-3m", "property": "the elastic constants, and the bulk, shear and Young's moduli", "method": {"name": "small strains, starting from the crystal as relaxed in PBEsol", "program": "our DFT code", "run_in": "PBEsol", "as_run": ["Our DFT code strained the relaxed crystal, in PBEsol."], "in_general": "The cell is strained slightly along each independent direction, its atoms are relaxed, and the elastic constants are read from the stresses, in the ground state's own method and magnetic order. The moduli are Hill's means for a dense polycrystal at 0 K. They say how a perfect crystal gives at first, and nothing of when it yields or breaks. Our DFT code, VASP or ABINIT gives the forces and stresses, and our own scripts fit the constants to them. Outside our DFT code they also relax the atoms, and they correct VASP's stress for its cutoff."}, "notes": ["Our DFT code strained the relaxed crystal, in PBEsol."], "caution": "Some of these results are doubtful; see the notes after them.", "structure": {"cell": {"a": 6.442}, "sites": [["Pb", "4a", 0, 0, 0], ["Te", "4b", 0.5, 0.5, 0.5]], "relaxed_in": "PBEsol", "starting_structure": "a measured one from the Crystallography Open Database"}, "values": {"bulk_modulus_in_GPa": 45, "shear_modulus_in_GPa": 27, "Young's_modulus_in_GPa": 68}, "notes_on_the_results": {"notes": ["Elastic constants in GPa (atoms relaxed under strains of about 1%): C₁₁ = 126, C₁₂ = 4.4, C₄₄ = 14.9.", "A polycrystal, by Hill's mean: bulk modulus 44.9 GPa, shear modulus 27.3 GPa, Young's modulus 68.1 GPa, Poisson's ratio 0.25. The crystal is so anisotropic that the mean is only a rough guide, since Reuss's and Voigt's bounds put the shear modulus between 21.3 and 33.3 GPa."]}, "run_times": {"this_calculation": ["Our DFT code, PBEsol relaxation in a fixed cell for the elastic constants, 2 runs (2 atoms, 9×9×9 k-mesh, 1 step): 3 to 12 s each on 4 vCPUs (Intel Xeon)."]}}